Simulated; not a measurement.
{"formula": "La4GeTe3", "space_group": "Cmmm", "property": "plasma frequency and Fermi velocity", "method": {"name": "r²SCAN+rVV10", "program": "The DFT code and BoltzTraP2 26.3.1", "known_error": "In our tests on 28 metals, its plasma frequencies missed the measured ones by 13% in the median and were mostly too high, most of all in the magnets Fe and FeSn, at 1.7 and 2.6 times the measured."}, "notes": ["BoltzTraP2 interpolated the bands from 2321 irreducible k-points. The sums over the Fermi surface are at 300 K, without spin–orbit coupling. The plasma frequency is Drude's, unscreened. All electrons are taken to have one mean free path λ, which isn't calculated. Correlations that make electrons heavier are left out."], "values": {"plasma_frequency_eV": 3.12, "rms_fermi_velocity_1e5_m_per_s": 5.34, "resistivity_times_mean_free_path_1e-16_ohm_m2": 28.2, "lowest_plasma_frequency_eV": 3.09, "highest_plasma_frequency_eV": 3.14, "resistivity_times_mean_free_path_along_best_axis_1e-16_ohm_m2": 27.2, "resistivity_times_mean_free_path_along_worst_axis_1e-16_ohm_m2": 29.2}, "structure": {"cell": {"a": 9.153, "b": 12.848, "c": 4.512}, "sites": [["La", "4g", 0.2706, 0, 0], ["La", "4j", 0, 0.2621, 0.5], ["Ge", "2c", 0.5, 0, 0.5], ["Te", "2d", 0, 0, 0.5], ["Te", "4e", 0.25, 0.25, 0]], "relaxed_in": "r²SCAN+rVV10", "starting_structure": "a calculated one from the Open Quantum Materials Database"}, "ground_state": {"method": "r²SCAN+rVV10", "program": "dft", "energy_above_hull_meV_per_atom": 3, "magnetic_order": "none"}, "notes_on_the_results": {"notes": ["The plasma frequency is 3.14 eV along b, 3.14 along a and 3.09 along c, with a root mean square of 3.12. On their own k-mesh, these sums have 0.43 states per eV and atom at the Fermi level.", "The resistivity times λ is 27.2 × 10⁻¹⁶ Ω m² along a, 28.3 along b and 29.2 along c, with a harmonic mean of 28.2."]}, "run_times": {"this_property": ["r²SCAN+rVV10 single point with band energies, 10 runs (8 atoms, 180 k-points): from 11 s (bands at 54 k-points) to 49 s (bands at 1,160 k-points) on 16 vCPUs (AMD EPYC), summing to 4.5 min.", "BoltzTraP2, band interpolation and Boltzmann transport, 5 runs (8 atoms): from 3 s (3 bands, 54 irreducible k-points) to 27 s (4 bands, 2,321 irreducible k-points) on 4 vCPUs (Intel Xeon), summing to 44 s.", "Together these used 74 vCPU-minutes."]}}